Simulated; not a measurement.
{"material": "Ni(001) on ZrO₂(−111) (baddeleyite structure)", "family": "metal films on oxides and halides", "design": {"metal": "Ni(001)", "substrate": "ZrO2(-111)"}, "interface": "Ni(001) on ZrO₂(−111) (baddeleyite structure)", "metal_structure": "fcc", "model": "A clean film on a clean face, at 0 K. It is strained to a common cell with at least six of its atoms to a layer, and never to a smaller one or a multiple of that, even where the two lattices match, so it usually meets the face at many different sites. The work of adhesion is the work to part them, or twice the metal's surface energy if that is less. The contact angle follows from it by the Young–Dupré equation.", "method": "r²SCAN+rVV10 with PAW at 450 eV, in the DFT code. The learned potential PET-MAD searched for the face's reconstruction and the film's placing, and DFT relaxed the lowest that it found, with the ceramic's lower half held and the film's outer layers rigid. There is no dipole correction. Each material's crystal and surface energy, and an insulator's band edges, were calculated once beforehand, and aren't among this design's timed runs.", "check_against_measurements": {"summary": "The work of adhesion was compared with published wetting, mostly read at second hand (Harding 1970, Ogino 1973, Li 1992, Gladkikh 2015, and others). Nearly all is of liquid drops, whose works were divided by 0.78, the median ratio of the liquids' measured tensions to the calculated surface energies. On 46 pairs, changes were 0.73 J/m² off, against 0.84 for predicting none, but changes of substrate alone were no better than predicting none, and Fe, Co and Ni on silica came out about 1 J/m² too low. So the least change is supported only for a change of metal. A single contact angle, fitted to all pairs, does better, at 0.60. Pairs that reacted in the laboratory were left out, though some are allowed here, such as Ti on MgO. The angle was not scored, and the height and the barrier are unchecked. Three pairs that were found later, on Y₂O₃ and BaTiO₃, were missed by 0.4 to 0.6 J/m², and leave those figures nearly as they are. Only 16 of the listed crystals were compared, so the rest are unchecked, as are films of Sb, Bi and compounds.", "properties": {"work of adhesion": {"bar": "missed, with an error in a change of 0.73 J/m² where at most 0.45 was allowed, and 73% of signs right where 80% were needed", "least_change_taken_as_resolved": "0.8 J/m²"}}, "failed": {"a work of adhesion's change between two substrates": "an error in a change of 0.68 J/m², against a bar of 0.45 and 0.60 for predicting no change"}}, "known_limit": "The work to part is the strained film's, while the metal's surface energy is the unstrained one. The contact angle, the cap on the work of adhesion and any interface energy therefore mix the two, and may be biased where the strain changes the film's area by over 5%, as it does in this cell. The size of that bias wasn't calculated.", "warnings": ["The pair was screened for reactions by a potential with no spin, which can miss this metal's."], "work_of_adhesion_J_per_m2": 1.63, "work_to_part_J_per_m2": 1.63, "work_to_part_before_sides_relax_J_per_m2": 2.25, "work_to_part_by_PET_MAD_J_per_m2": 1.19, "contact_angle_degrees": 116, "metal_surface_energy_J_per_m2": 2.91, "ceramic_surface_energy_mean_of_both_faces_J_per_m2": 1.38, "first_layer_above_highest_ceramic_atom_angstrom": 1.48, "first_layer_to_nearest_ceramic_atom": {"Ni–O": {"least_angstrom": 1.92, "mean_angstrom": 2.38}, "Ni–Zr": {"least_angstrom": 2.71, "mean_angstrom": 2.98}}, "area_angstrom2": 44.3, "film_principal_strains": [-0.023, -0.0555], "angle_as_laid_between_film_shortest_in_plane_bond_and_face_shortest_repeat_degrees": 43.7, "k_mesh": [4, 4, 1], "electron_barrier_with_HSE06_edges_eV": 1.79, "ceramic_HSE06_gap_on_its_mesh_eV": 5.23, "barrier_range_over_the_middle_atoms_eV": 0.73, "barrier_definition": "The bulk's HSE06 conduction edge, lined up on the electrostatic potential at the slab's middle atoms, less the slab's r²SCAN+rVV10 Fermi level. The range is the span of those atoms' line-ups. That span is between single sites of a thin, relaxed slab, and isn't the mean's error. In 101 test designs the innermost atoms alone moved the mean by at most about 0.25 eV.", "bulk_HSE06_and_r2SCAN_edges_seconds_on_16_CPUs": 103, "structure_relaxed_by_PET_MAD": {"cell_angstrom": [[6.755, 0.0, 0.0], [3.255, 6.566, 0.0], [0.0, 0.0, 26.595]], "elements": ["O", "O", "O", "Zr", "O", "Zr", "Zr", "O", "Zr", "O", "O", "O", "O", "O", "O", "Zr", "O", "Zr", "Zr", "O", "Zr", "O", "O", "O", "O", "O", "O", "Zr", "O", "Zr", "Zr", "O", "Zr", "O", "O", "O", "Ni", "Ni", "Ni", "Ni", "Ni", "Ni", "Ni", "Ni", "Ni", "Ni", "Ni", "Ni", "Ni", "Ni", "Ni", "Ni", "Ni", "Ni", "Ni", "Ni", "Ni", "Ni", "Ni", "Ni", "Ni", "Ni", "Ni", "Ni", "Ni", "Ni", "Ni", "Ni"], "positions_angstrom": [[1.728, 1.572, 5.5], [4.702, 2.448, 5.938], [3.224, 5.801, 6.017], [6.711, 1.498, 6.373], [6.868, 3.634, 6.358], [4.855, 4.407, 6.643], [8.19, 5.115, 6.913], [6.225, 6.0, 6.698], [3.099, 1.501, 6.938], [2.896, 3.671, 7.44], [5.1, 0.525, 7.634], [1.13, 1.45, 7.989], [5.102, 4.09, 8.623], [7.905, 4.805, 9.0], [3.37, 1.708, 9.226], [3.125, 3.917, 9.546], [3.343, 5.962, 9.634], [4.875, 0.29, 9.808], [1.389, 0.954, 9.969], [6.166, 1.848, 10.172], [6.4, 3.876, 10.238], [6.158, 6.09, 10.559], [1.622, 2.987, 10.798], [4.438, 3.826, 11.147], [8.376, 6.28, 11.816], [1.111, 0.692, 12.184], [6.657, 4.052, 12.4], [6.383, 6.322, 12.674], [3.312, 1.783, 12.75], [8.082, 2.639, 13.044], [4.688, 3.316, 13.123], [2.711, 4.119, 13.584], [9.659, 6.267, 13.415], [6.062, 1.853, 13.737], [4.871, 5.361, 13.762], [7.657, 6.172, 14.308], [15.206, 5.389, 15.832], [11.797, 5.292, 15.658], [10.155, 6.987, 15.908], [13.476, 7.075, 15.708], [11.712, 8.61, 15.762], [15.281, 8.672, 15.588], [10.038, 3.657, 15.508], [13.617, 3.722, 15.824], [8.511, 3.727, 17.555], [11.849, 3.716, 17.485], [10.162, 5.336, 17.546], [13.504, 5.364, 17.557], [11.843, 6.997, 17.552], [15.171, 7.037, 17.568], [13.482, 8.679, 17.458], [16.844, 8.672, 17.584], [15.22, 5.371, 19.362], [11.843, 5.371, 19.362], [10.124, 7.012, 19.362], [13.501, 7.012, 19.362], [11.782, 8.654, 19.362], [15.159, 8.654, 19.362], [10.185, 3.729, 19.362], [13.562, 3.729, 19.362], [8.496, 3.729, 21.095], [11.874, 3.729, 21.095], [10.154, 5.371, 21.095], [13.532, 5.371, 21.095], [11.812, 7.012, 21.095], [15.19, 7.012, 21.095], [13.47, 8.653, 21.095], [16.848, 8.653, 21.095]]}, "structure_relaxed_by_DFT": {"cell_angstrom": [[6.755, 0.0, 0.0], [3.255, 6.566, 0.0], [0.0, 0.0, 26.595]], "elements": ["O", "O", "O", "Zr", "O", "Zr", "Zr", "O", "Zr", "O", "O", "O", "O", "O", "O", "Zr", "O", "Zr", "Zr", "O", "Zr", "O", "O", "O", "O", "O", "O", "Zr", "O", "Zr", "Zr", "O", "Zr", "O", "O", "O", "Ni", "Ni", "Ni", "Ni", "Ni", "Ni", "Ni", "Ni", "Ni", "Ni", "Ni", "Ni", "Ni", "Ni", "Ni", "Ni", "Ni", "Ni", "Ni", "Ni", "Ni", "Ni", "Ni", "Ni", "Ni", "Ni", "Ni", "Ni", "Ni", "Ni", "Ni", "Ni"], "positions_angstrom": [[1.728, 1.572, 5.5], [4.702, 2.448, 5.938], [3.224, 5.801, 6.017], [6.711, 1.498, 6.373], [6.868, 3.634, 6.358], [4.855, 4.407, 6.643], [8.19, 5.115, 6.913], [6.225, 6.0, 6.698], [3.099, 1.501, 6.938], [2.896, 3.671, 7.44], [5.1, 0.525, 7.634], [1.13, 1.45, 7.989], [5.102, 4.09, 8.623], [7.905, 4.805, 9.0], [3.37, 1.708, 9.226], [3.125, 3.917, 9.546], [3.343, 5.962, 9.634], [4.875, 0.29, 9.808], [1.389, 0.954, 9.969], [6.158, 1.849, 10.163], [6.401, 3.878, 10.243], [6.152, 6.086, 10.544], [1.614, 2.988, 10.777], [4.435, 3.835, 11.134], [8.377, 6.246, 11.783], [1.113, 0.689, 12.171], [6.656, 4.036, 12.392], [6.388, 6.315, 12.677], [3.32, 1.782, 12.701], [8.081, 2.632, 13.042], [4.688, 3.298, 13.103], [2.709, 4.106, 13.569], [9.656, 6.256, 13.38], [6.058, 1.828, 13.694], [4.862, 5.339, 13.734], [7.664, 6.178, 14.267], [15.211, 5.384, 15.827], [11.812, 5.32, 15.664], [10.15, 6.986, 15.944], [13.45, 7.088, 15.707], [11.71, 8.62, 15.82], [15.256, 8.666, 15.606], [10.071, 3.653, 15.556], [13.592, 3.722, 15.884], [8.497, 3.726, 17.571], [11.844, 3.714, 17.504], [10.15, 5.333, 17.561], [13.504, 5.375, 17.562], [11.836, 6.982, 17.574], [15.168, 7.03, 17.57], [13.479, 8.665, 17.509], [16.837, 8.659, 17.606], [15.212, 5.365, 19.387], [11.835, 5.365, 19.387], [10.116, 7.007, 19.387], [13.493, 7.007, 19.387], [11.774, 8.648, 19.387], [15.151, 8.648, 19.387], [10.177, 3.724, 19.387], [13.554, 3.724, 19.387], [8.488, 3.724, 21.12], [11.866, 3.724, 21.12], [10.146, 5.365, 21.12], [13.524, 5.365, 21.12], [11.804, 7.007, 21.12], [15.182, 7.007, 21.12], [13.462, 8.648, 21.12], [16.84, 8.648, 21.12]]}, "run_times": ["search of a film's placings with PET-MAD (68 atoms): 57 s on 16 vCPUs (Intel Xeon).", "r²SCAN+rVV10 relaxation of a slab, 5 runs (32 to 68 atoms): 29 to 610 s each on 16 vCPUs (AMD EPYC, Intel Xeon).", "r²SCAN+rVV10 levels of a slab (68 atoms): 95 s on 16 vCPUs (AMD EPYC)."]}